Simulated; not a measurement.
{"material": "amorphous SiO₂/largely crystalline HfO₂ with an oxide layer of 75% Rb and 25% Ge", "family": "dipole layers between amorphous silica and largely crystalline hafnia", "design": {"dopant": "Rb", "codopant": "Ge", "share": 25}, "added_cations_1e14_per_cm2": {"Ge": 1.81, "Rb": 5.44}, "method": "Learned potentials made this structure. NEP89 quenched the two films, and PET-MAD relaxed them, and then, with every mass set to 25 u, melted the middle of the stack at 5000 K, held it at 3200 K for 4.5 ps, cooled it to 1400 K in 9 ps and then to 100 K, and relaxed it. r²SCAN at 500 eV (PAW, Γ point, dipole correction) then relaxed it for up to 12 steps, towards 0.12 eV/Å. Atoms tagged 0 stayed where the potentials put them, and those tagged 2 moved as one body. The undoped stacks' and crystalline oxides' values were calculated beforehand in the DFT code, with the same PAW files. A threshold shift is the vacuum step of a blank, which is the same stack with a layer of HfO₂, less this stack's.", "check_against_measurements": "This method missed its check: for six elements, differences between mean shifts were 0.32 V off, where 0.25 was allowed and predicting no change gives 0.44. That supports a large change's direction, and not its size. The other quantities are unchecked. No measured shift was compared for Ge. No measured shift was compared for Rb.", "limits": "There is no silicon channel, gate metal or fixed charge, and the layer was put at the interface by hand. The potentials have no explicit long-range electrostatics. PET-MAD's energies favour large dipoles more than r²SCAN's do, so it probably exaggerates differences between layers. The slab's free faces can set its gap. The melt's height is fixed by an assumed volume for each oxide, which the added thickness mostly repeats.", "note": "This is one small glass. Its step scatters from glass to glass by 0.6 to 1.2 V, depending on the layer, so only the mean of many is a prediction. A state's shares are as the DFT code divides it among the atoms, and another division would give other shares.", "zero_of_the_shifts": "The blank only adds HfO₂ to HfO₂, which should shift nothing, yet its vacuum step lies 0.26 ± 0.05 V from that of the stack with no layer, for an unknown cause. So the zero of these shifts is unsure by about that much, and those from the blank were mostly more negative than the measured ones.", "threshold_shift_of_all_cells_V": {"mean": -1.638, "standard_error": 0.102, "cells": 123, "mean_from_the_stack_with_no_layer": -1.373}, "r2SCAN": {"vacuum_step_hafnia_less_silica_eV": 0.147, "slab_gap_eV": 3.902, "highest_filled_state_shares": {"O": 0.94, "Si": 0.0, "Hf": 0.01, "Ge": 0.03, "Rb": 0.01}, "lowest_empty_state_shares": {"O": 0.69, "Si": 0.25, "Hf": 0.01, "Ge": 0.01, "Rb": 0.03}, "threshold_shift_V": -2.008, "largest_force_left_eV_per_angstrom": 0.116, "dopants": {"Ge": {"effective_coordination_number": 3.78, "oxygen_bond_angstrom": 1.77, "share_of_its_oxygens_on_Si": 0.29, "share_of_its_oxygens_on_Hf": 0.57}, "Rb": {"effective_coordination_number": 5.66, "oxygen_bond_angstrom": 2.912, "share_of_its_oxygens_on_Si": 0.59, "share_of_its_oxygens_on_Hf": 0.45}}, "Si_O_Si_bridges": 44, "oxygens_on_one_Si": 8, "O_O_bonds": 0}, "structure_from_the_learned_potentials": {"cell_angstrom": [10.5, 10.5, 29.0], "elements": "O O O O Si O Si O O O O O Si O O Si Si Si O Si Si O O O Si O Si O O Si O O O Si O O O O O Si Si O O Si O O O O O Si Si O O O O O O Si Si O Si O O O Si Si O O Si O O Si O Hf Hf O O O O O O O O O O O O Hf O O Hf Hf O O O Hf Hf O O Hf O Hf Hf O Hf Hf Hf Hf O O Hf O Hf O O O O O O O O O O Hf O O O O Hf Hf Hf Hf O O O O Hf O Hf O O Hf O O Ge Rb O Rb Rb O O Rb O Rb O O Ge Rb O", "tags": "010011110010000101000110111100010010000011101100100010111111000110101101212112222211122112221222111211121121112222121111211121222112122222212111111111111111111", "positions_angstrom": [[7.958, 3.794, 7.47], [6.201, 8.428, 9.731], [5.118, 6.359, 5.17], [9.864, 5.05, 5.919], [2.859, 9.746, 9.352], [0.887, 2.895, 9.701], [3.289, 3.824, 11.024], [6.175, 1.608, 11.48], [9.252, 0.925, 7.621], [0.346, 1.408, 5.488], [4.818, 3.996, 11.462], [6.62, 9.999, 7.483], [1.799, 3.466, 8.432], [5.679, 4.941, 7.258], [5.818, 0.955, 5.31], [1.201, 8.249, 11.351], [1.825, 1.175, 6.165], [7.326, 0.492, 11.3], [1.164, 7.209, 6.376], [4.845, 2.131, 5.861], [5.746, 4.946, 5.626], [6.354, 3.52, 9.513], [7.405, 3.917, 11.942], [1.703, 10.051, 6.171], [1.628, 1.749, 10.613], [3.298, 5.794, 14.168], [6.992, 7.951, 11.082], [6.092, 7.03, 11.927], [5.318, 7.782, 7.499], [0.31, 5.913, 6.95], [3.46, 8.271, 5.824], [2.908, 2.321, 11.4], [8.858, 8.914, 8.65], [5.643, 9.071, 8.432], [2.583, 8.926, 10.736], [2.117, 8.838, 8.25], [7.311, 4.863, 5.161], [4.976, 3.59, 5.109], [1.847, 2.175, 7.453], [2.095, 8.552, 6.651], [9.465, 7.536, 9.287], [0.168, 9.274, 12.127], [7.626, 0.548, 9.696], [9.296, 1.217, 5.991], [0.389, 7.605, 10.1], [3.108, 3.964, 9.347], [4.357, 10.012, 8.75], [9.771, 6.56, 7.976], [8.366, 7.222, 10.448], [6.4, 3.652, 7.942], [5.002, 7.804, 5.899], [8.697, 2.614, 5.415], [1.765, 7.265, 12.461], [8.28, 0.032, 5.442], [10.13, 0.138, 9.964], [0.75, 1.291, 11.886], [2.32, 4.858, 11.825], [8.914, 0.006, 8.889], [7.483, 5.87, 16.496], [0.659, 5.496, 13.974], [6.719, 10.214, 5.846], [3.318, 1.574, 5.588], [5.481, 2.404, 7.371], [8.73, 0.821, 12.123], [10.113, 0.196, 11.584], [8.514, 4.124, 5.973], [2.209, 0.672, 9.579], [6.064, 8.851, 5.222], [6.284, 3.257, 11.128], [7.189, 9.447, 11.777], [1.253, 4.799, 7.683], [2.086, 5.83, 13.186], [6.4, 2.405, 22.067], [8.905, 9.413, 19.72], [7.865, 2.402, 23.46], [8.863, 5.814, 15.617], [0.758, 1.053, 16.437], [1.147, 5.905, 22.07], [1.148, 9.41, 22.067], [1.15, 2.408, 22.077], [9.123, 9.418, 21.869], [3.911, 7.659, 23.826], [7.75, 7.669, 19.887], [10.276, 4.12, 20.246], [0.786, 7.236, 16.293], [6.718, 4.151, 23.889], [3.874, 9.419, 21.871], [1.104, 0.542, 18.406], [5.034, 0.654, 20.227], [3.91, 4.157, 23.837], [5.287, 7.653, 22.36], [7.87, 5.902, 23.459], [7.428, 2.302, 18.235], [1.473, 7.658, 23.879], [9.126, 2.406, 21.878], [5.281, 0.655, 22.359], [3.594, 2.415, 19.753], [7.744, 0.644, 20.105], [5.033, 7.701, 20.188], [0.032, 0.658, 22.362], [7.501, 9.537, 18.155], [6.299, 7.74, 18.441], [3.621, 9.357, 19.708], [6.723, 7.653, 23.885], [3.682, 5.915, 19.738], [6.298, 0.653, 18.674], [7.87, 9.407, 23.456], [1.084, 4.221, 18.641], [10.054, 2.652, 18.122], [2.136, 2.464, 18.278], [2.62, 5.905, 23.456], [6.397, 9.404, 22.07], [2.618, 2.406, 23.464], [9.157, 4.157, 23.833], [2.527, 4.187, 20.083], [1.466, 0.655, 23.888], [5.109, 5.935, 18.309], [6.7, 7.292, 16.368], [5.01, 9.408, 18.19], [5.032, 4.116, 20.181], [9.157, 0.655, 23.834], [10.251, 9.349, 18.217], [7.745, 4.165, 19.944], [8.923, 5.919, 19.802], [6.714, 0.655, 23.885], [7.687, 5.88, 18.138], [3.908, 0.658, 23.833], [1.469, 4.159, 23.891], [0.035, 7.658, 22.357], [6.284, 4.07, 18.477], [8.837, 2.406, 19.762], [0.034, 4.155, 22.365], [2.256, 9.359, 18.064], [9.124, 5.908, 21.873], [9.162, 7.659, 23.826], [3.877, 5.903, 21.873], [2.619, 9.41, 23.454], [3.875, 2.41, 21.878], [5.282, 4.152, 22.364], [10.28, 7.665, 20.193], [6.398, 5.901, 22.074], [1.026, 7.612, 18.416], [2.549, 0.604, 19.911], [10.285, 5.881, 18.351], [0.144, 5.75, 15.666], [9.75, 3.56, 12.7], [4.946, 2.388, 18.207], [3.651, 8.038, 15.71], [3.613, 3.72, 15.944], [9.089, 2.441, 15.127], [2.315, 5.835, 18.16], [9.067, 9.601, 15.558], [2.497, 7.641, 19.906], [4.27, 6.484, 9.926], [0.693, 4.158, 16.378], [10.288, 0.717, 20.074], [10.248, 2.489, 16.31], [6.031, 5.287, 13.741], [6.566, 4.532, 16.421]]}, "structure_after_r2SCAN": {"cell_angstrom": [10.5, 10.5, 29.0], "elements": "O O O O Si O Si O O O O O Si O O Si Si Si O Si Si O O O Si O Si O O Si O O O Si O O O O O Si Si O O Si O O O O O Si Si O O O O O O Si Si O Si O O O Si Si O O Si O O Si O Hf Hf O O O O O O O O O O O O Hf O O Hf Hf O O O Hf Hf O O Hf O Hf Hf O Hf Hf Hf Hf O O Hf O Hf O O O O O O O O O O Hf O O O O Hf Hf Hf Hf O O O O Hf O Hf O O Hf O O Ge Rb O Rb Rb O O Rb O Rb O O Ge Rb O", "tags": "010011110010000101000110111100010010000011101100100010111111000110101101212112222211122112221222111211121121112222121111211121222112122222212111111111111111111", "positions_angstrom": [[7.958, 3.794, 7.47], [6.231, 8.445, 9.718], [5.118, 6.359, 5.17], [9.864, 5.05, 5.919], [2.863, 9.725, 9.373], [0.918, 2.905, 9.711], [3.419, 3.806, 10.936], [6.25, 1.615, 11.519], [9.252, 0.925, 7.621], [0.346, 1.408, 5.488], [4.931, 3.969, 11.411], [6.62, 9.999, 7.483], [1.799, 3.466, 8.432], [5.679, 4.941, 7.258], [5.818, 0.955, 5.31], [1.229, 8.186, 11.375], [1.825, 1.175, 6.165], [7.378, 0.482, 11.32], [1.164, 7.209, 6.376], [4.845, 2.131, 5.861], [5.746, 4.946, 5.626], [6.436, 3.487, 9.505], [7.541, 3.897, 11.932], [1.703, 10.051, 6.171], [1.666, 1.772, 10.629], [3.721, 5.91, 13.899], [7.006, 7.955, 11.073], [6.092, 7.02, 11.882], [5.318, 7.782, 7.499], [0.31, 5.913, 6.95], [3.46, 8.271, 5.824], [2.963, 2.344, 11.386], [8.858, 8.914, 8.65], [5.643, 9.071, 8.432], [2.609, 8.866, 10.742], [2.117, 8.838, 8.25], [7.311, 4.863, 5.161], [4.976, 3.59, 5.109], [1.847, 2.175, 7.453], [2.095, 8.552, 6.651], [9.48, 7.537, 9.292], [0.236, 9.266, 12.13], [7.66, 0.548, 9.712], [9.296, 1.217, 5.991], [0.404, 7.592, 10.101], [3.181, 3.899, 9.263], [4.357, 10.012, 8.75], [9.771, 6.56, 7.976], [8.381, 7.235, 10.452], [6.4, 3.652, 7.942], [5.002, 7.804, 5.899], [8.697, 2.614, 5.415], [1.706, 7.178, 12.505], [8.28, 0.032, 5.442], [10.161, 0.12, 9.973], [0.791, 1.305, 11.893], [2.525, 4.945, 11.64], [8.942, 0.006, 8.902], [8.237, 5.273, 16.451], [1.21, 5.061, 13.976], [6.719, 10.214, 5.846], [3.318, 1.574, 5.588], [5.481, 2.404, 7.371], [8.782, 0.786, 12.13], [10.175, 0.189, 11.598], [8.514, 4.124, 5.973], [2.223, 0.654, 9.617], [6.064, 8.851, 5.222], [6.398, 3.255, 11.127], [7.186, 9.442, 11.781], [1.253, 4.799, 7.683], [2.394, 5.774, 13.092], [7.286, 1.808, 22.008], [9.769, 8.817, 19.668], [8.75, 1.805, 23.401], [9.623, 5.202, 15.595], [1.735, 0.44, 16.368], [2.033, 5.308, 22.011], [2.033, 8.812, 22.008], [2.035, 1.811, 22.018], [10.008, 8.821, 21.81], [4.797, 7.062, 23.767], [8.621, 7.062, 19.809], [11.144, 3.519, 20.178], [1.577, 6.69, 16.285], [7.603, 3.553, 23.83], [4.76, 8.822, 21.811], [1.978, -0.031, 18.378], [5.909, 0.06, 20.161], [4.795, 3.56, 23.778], [6.173, 7.056, 22.301], [8.755, 5.305, 23.4], [8.312, 1.716, 18.182], [2.358, 7.06, 23.82], [10.011, 1.809, 21.818], [6.167, 0.058, 22.3], [4.478, 1.826, 19.696], [8.612, 0.046, 20.046], [5.906, 7.119, 20.123], [0.917, 0.061, 22.303], [8.368, 8.937, 18.1], [7.142, 7.161, 18.386], [4.495, 8.769, 19.656], [7.608, 7.056, 23.826], [4.541, 5.322, 19.686], [7.176, 0.064, 18.612], [8.755, 8.81, 23.397], [1.953, 3.613, 18.6], [10.967, 1.968, 18.082], [3.032, 1.889, 18.219], [3.505, 5.308, 23.397], [7.282, 8.807, 22.011], [3.504, 1.809, 23.405], [10.043, 3.56, 23.774], [3.393, 3.594, 20.039], [2.351, 0.058, 23.829], [5.953, 5.331, 18.266], [7.489, 6.708, 16.309], [5.866, 8.83, 18.124], [5.907, 3.51, 20.119], [10.042, 0.057, 23.775], [11.12, 8.78, 18.177], [8.613, 3.569, 19.887], [9.776, 5.312, 19.732], [7.6, 0.058, 23.826], [8.504, 5.26, 18.072], [4.793, 0.061, 23.774], [2.354, 3.562, 23.832], [0.92, 7.061, 22.298], [7.142, 3.459, 18.429], [9.709, 1.804, 19.716], [0.919, 3.557, 22.306], [3.116, 8.765, 18.024], [10.01, 5.311, 21.814], [10.047, 7.062, 23.767], [4.762, 5.306, 21.814], [3.504, 8.813, 23.395], [4.76, 1.813, 21.819], [6.167, 3.554, 22.305], [11.15, 7.051, 20.122], [7.284, 5.304, 22.015], [1.89, 7.028, 18.393], [3.418, 0.02, 19.857], [11.118, 5.264, 18.25], [0.893, 5.196, 15.731], [9.688, 3.373, 13.205], [5.819, 1.793, 18.141], [4.186, 8.109, 15.474], [4.413, 3.442, 15.898], [9.901, 1.588, 15.195], [3.154, 5.235, 18.114], [9.994, 8.985, 15.552], [3.371, 7.05, 19.862], [4.327, 6.472, 9.904], [1.484, 3.555, 16.298], [11.162, 0.124, 20.041], [11.146, 1.821, 16.27], [6.381, 5.424, 13.802], [7.322, 3.947, 16.321]]}, "run_times": ["melt and quench of 2 cells with the learned potential PET-MAD, 64 runs (159 atoms): 2,054 to 6,371 s each on 4 vCPUs (AMD EPYC, Intel Xeon).", "r²SCAN relaxation, 125 runs (159 atoms): 105 to 773 s each on 16 vCPUs (AMD EPYC, Intel Xeon).", "HSE06 single point, 4 runs (159 atoms): 440 to 1,208 s each on 16 vCPUs (AMD EPYC, Intel Xeon)."]}